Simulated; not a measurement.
{"formula": "CaLaPdGa", "space_group": "Amm2", "property": "plasma frequency and Fermi velocity", "method": {"name": "r²SCAN", "program": "The DFT code and BoltzTraP2 26.3.1", "known_error": "In our tests on 28 metals, its plasma frequencies missed the measured ones by 13% in the median and were mostly too high, most of all in the magnets Fe and FeSn, at 1.7 and 2.6 times the measured."}, "notes": ["BoltzTraP2 interpolated the bands from 335 irreducible k-points. The sums over the Fermi surface are at 300 K, without spin–orbit coupling. The plasma frequency is Drude's, unscreened. All electrons are taken to have one mean free path λ, which isn't calculated. Correlations that make electrons heavier are left out."], "structure": {"cell": {"a": 4.389, "b": 4.058, "c": 11.619}, "sites": [["Ca", "2a", 0, 0, 0], ["La", "2b", 0.5, 0, 0.2827], ["Pd", "2a", 0, 0, 0.7056], ["Ga", "2b", 0.5, 0, 0.57]], "relaxed_in": "r²SCAN", "starting_structure": "a calculated one from the Alexandria database"}, "values": {"plasma_frequency_eV": 3.36, "rms_fermi_velocity_1e5_m_per_s": 3.65, "resistivity_times_mean_free_path_1e-16_ohm_m2": 16.9, "lowest_plasma_frequency_eV": 2.89, "highest_plasma_frequency_eV": 3.61, "resistivity_times_mean_free_path_along_best_axis_1e-16_ohm_m2": 14.9, "resistivity_times_mean_free_path_along_worst_axis_1e-16_ohm_m2": 21.7}, "ground_state": {"method": "r²SCAN", "program": "dft", "energy_above_hull_meV_per_atom": 65, "magnetic_order": "none"}, "notes_on_the_results": {"notes": ["The plasma frequency is 3.61 eV along a, 3.53 along b and 2.89 along c, with a root mean square of 3.36. On their own k-mesh, these sums have 0.84 states per eV and atom at the Fermi level.", "The resistivity times λ is 14.9 × 10⁻¹⁶ Ω m² along a, 15.6 along b and 21.7 along c, with a harmonic mean of 16.9."]}, "run_times": {"this_property": ["r²SCAN single point with band energies, 3 runs (4 atoms, 480 k-points): from 20 s (bands at 335 k-points) to 24 s (bands at 320 k-points) on 4 vCPUs (AMD EPYC), summing to 65 s.", "BoltzTraP2, band interpolation and Boltzmann transport, 2 runs (4 atoms, 4 bands): 4 s (132 irreducible k-points) and 4 s (335 irreducible k-points) on 4 vCPUs (AMD EPYC).", "Together these used 4.9 vCPU-minutes."]}}